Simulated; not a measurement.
{"formula": "TaAs", "space_group": "I4_1md", "property": "dilute substitutional solute", "of": {"solute": "Sr"}, "method": {"name": "r²SCAN supercell, relaxed in a fixed cell and corrected for its strain", "program": "our DFT code", "known_error": "In pure non-magnetic metals, plain r²SCAN missed 22 measured heats of solution by 0.13 eV on average and up to 0.5, 32 changes of volume by 0.6 Å³ and up to 3.8, with transition metals' the worst, and 18 bindings with a vacancy by 0.07 eV and up to 0.2, and all three heats at saturation were 0.3 to 0.7 eV too high; no compound was checked."}, "notes": ["One atom of Sr took the place of one of Ta or As in a supercell of 48 atoms that repeats every 9.7 Å, and the atoms were relaxed in the fixed cell. Each of two unlike sites was calculated.", "No site between the atoms was calculated. Each relaxation kept its starting symmetry, so a lower form with less would have been missed. Zero-point motion and the entropy of vibrations are left out.", "The values leave out spin–orbit coupling."], "caution": "Some of these results are doubtful; see the notes after them.", "structure": {"cell": {"a": 3.442, "c": 11.713}, "sites": [["Ta", "4a", 0, 0, 0], ["As", "4a", 0, 0, 0.4174]], "relaxed_in": "r²SCAN", "starting_structure": "a calculated one from the Materials Project"}, "values": {"replaces": "Ta", "heat_of_solution_from_its_element_eV": 1.79, "chemical_potential_of_the_replaced_atom_for_that_heat_from_its_element_eV": -0.93, "heat_of_solution_at_saturation_eV": 4.03, "change_of_volume_Å3_per_solute_atom": 17.3}, "ground_state": {"method": "r²SCAN", "program": "our DFT code", "energy_above_hull_meV_per_atom": 0, "magnetic_order": "none"}, "notes_on_the_results": {"notes": ["Its heat of solution on Ta is 1.79 eV, counted from fcc Sr (space group Fm-3m, ferromagnetic in r²SCAN, unlike the real metal; the moments lower it by about 8 meV per atom). That is for the growth of the host that favours the solute most, with a chemical potential, counted from the element at 0 K, of −0.93 eV for Ta, in equilibrium with solid TaAs₂ from the Materials Project. It would be 6.67 eV on As, in the growth that favours each. At saturation the heat on Ta is 4.03 eV, with chemical potentials, counted from the elements at 0 K, of −2.24 eV for Sr and −0.93 eV for Ta, in equilibrium with solid SrAs from the Materials Project. The higher that is, the less dissolves.", "Relaxing moves the nearest atoms: 6 As by 0.13 Å outwards on average. By the cell's stress and the host's bulk modulus, each atom of Sr would swell the crystal by 17.3 Å³, or 100% of a mean atom's volume. For the fixed cell's strain, 0.14 eV has been taken off its energy there. For so large a misfit, larger cells changed the heats by up to 0.2 eV in our tests. The Sr has next to no moment.", "The whole cell has a net moment of 0.8 μB. The heat is that of this magnetic state, though a real metal may screen such moments, and the functional may overstate them.", "Only the neutral solute was calculated. The host's bands only touch or overlap slightly, so the real crystal may have a gap, and a charged solute may then cost less.", "The remaining notes are on the crystal's structure and ground state.", "Only estimates put some other structures of this formula higher, so one may still be lower. They rest partly on a stored DFT result in VASP's r²SCAN, shifted by a fit to the scale of our DFT code's r²SCAN, and partly on a structure that a learned potential relaxed, and DFT didn't.", "The ground state's bands, in r²SCAN, touch or overlap only slightly, and that functional can close a real gap."]}, "run_times": {"this_property": ["Choice of a supercell: 2 s on 16 vCPUs (Intel Xeon).", "Our DFT code, r²SCAN single point, 7 runs: from 14 s (4 atoms, 2,304 k-points) to 5.9 min (48 atoms, 192 k-points, spin-polarised) on 16 vCPUs (AMD EPYC), summing to 13 min.", "Our DFT code, r²SCAN relaxation in a fixed cell, 5 runs (48 atoms, 3×3×3 k-mesh): from 56 s (6 steps) to 2.3 min (spin-polarised, 4 steps) on 16 vCPUs (AMD EPYC), summing to 6.8 min.", "Together these used 5.3 vCPU-hours.", "Its runs, timed or not, include those on the perfect crystal, but not any shared ones behind its elements' energies and its competing phases."]}}